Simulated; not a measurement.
{"fragment": "HCHO", "formula": "CH2O", "covered_by": "Me-amd*, 5 in the cell, or 3.1 a nm²", "abbreviations": {"Me-amd": "N,N'-dimethylacetamidinate, C4H9N2"}, "face": "Ru(0001)", "about": "Part of a network of reactions for the thermal atomic layer deposition of Ru on itself. The slab was cut from the crystal at rev-vdW-DF2's lattice (a = 2.711, c = 4.276 Å), and is 6.4 Å thick, with its lowest 50% of atoms held. In rev-vdW-DF2's tests of this slab with Cl, CO and an adatom, a finer k-mesh than the energies' moved an energy of adsorption by up to 0.01 eV (0.5%), a wider cell (where the site was the same) by 0.01 eV (0.6%), and more held layers by 0.07 eV (3.3%), where the percentages are of those energies' mean size.", "method": "Plane-wave PAW DFT in our DFT code. rev-vdW-DF2 made the structures and vibrations, from starts that learned potentials proposed, and r²SCAN+rVV10, optB88-vdW and RPBE are single points on those structures. optB88-vdW is close kin to rev-vdW-DF2, so their agreement shows little. RPBE has no dispersion, so it binds large fragments too weakly, to the slab and to each other. A star marks what is adsorbed. Energies are electronic, with no zero-point energy unless they say so. PET-MAD ran with D3 dispersion. The slab is Ru100, with its lowest 50 atoms held, in a cell of 1.59 nm² by 25 Å, with a dipole correction. Its k-mesh is 2×2 shifted for structures and 3×3 shifted for energies, which are extrapolated from a Gaussian smearing of 0.2 eV. Each energy had a search for lower electronic states. rev-vdW-DF2's also tested for a magnet, and the other methods have spin only where it found one. In a bond or a structure the slab's atoms are marked (s) and the layer's (l), and z is from the slab's highest atom under the layer alone. Atoms count as bonded within 1.22 times the sum of their covalent radii plus 0.1 Å, and hollows of different stacking aren't told apart. Wavenumbers are with the slab held still, so by the reduced mass the stretch of a bond to one of its atoms is too low, by up to about half where that atom is much the lighter. The layer is held still too, so the stretch of a heavy atom's bond to one of its light atoms can be several times too low. The layer's copies are spectators, and whatever the equation names is added to them. Every structure has that same count, which stay whole on the slab but are arranged anew, and its energy is taken against the layer alone, as its own search arranged it, which needn't be the lowest way. What is added can squeeze the spectators into the rest of a small cell, which can cost more than on a wide face at this coverage. Only a metal atom that is added, bare or in a complex, may bond to spectators, and not if one of its ligands is their like. Any other bond to one counts as another species, and so as another step. Whether such a layer would form, or last at a process's temperature, isn't tested here.", "the_layer_alone_in_rev-vdW-DF2": {"copies_by_their_bonds": {"N to 1 Ru (×2)": 3, "N to 1 Ru; N to 2 Ru": 2}}, "known_errors": ["Against 9 binding energies of H, O and small molecules on Ru, Rh and Ir, derived from measurements, the mean absolute error was 0.33 eV (29% of the mean size) in rev-vdW-DF2, 0.49 (43%) in r²SCAN+rVV10, 0.33 (29%) in optB88-vdW and 0.29 (25%) in RPBE. In rev-vdW-DF2, all of them were too strong. RPBE's error is mostly that of NH₃ and two alkanes, which it binds too weakly or not at all. In rev-vdW-DF2, 7 differences between them of over 0.2 eV (0.61 on average) were 25% off, and 100% had the right sign. So rev-vdW-DF2 missed our pass mark (0.2 eV and 25%, with differences under 50% off and 85% right in sign). Trends between faces are barely tested. No measured case had a halogen, a precursor or a large ligand, or was on Mo or a compound.", "That check is of clean faces. Among spectators only two values were checked, water's binding among O on Ru and CO's barrier to burning among O on Rh (with 0.44 of a layer, against the measured 0.5), and the mean absolute error was 0.18 eV (20% of the mean size) in rev-vdW-DF2, 0.33 (37%) in r²SCAN+rVV10, 0.18 (21%) in optB88-vdW and 0.27 (30%) in RPBE. These are too few for a pass.", "A lower arrangement may exist. A fragment that is no step's reactant has seldom had such a start.", "Of 161 random states and tops on covered faces, a search twice as long from another seed found one lower by over 0.1 eV for 29 (18%), by 1.12 eV at most, and only a higher one for 25. It found one for 1 of the 2 that had none.", "In 14 random cases with no spin in the narrower cells, VASP's r²SCAN+rVV10 gave the saddles' heights over their two ends within 0.008 eV of this program's on average (1.0% of their mean size), and 0.04 eV at worst."], "search": "The learned potential PET-MAD relaxed 73 starts, and then 32 changes to the lowest. Another learned potential relaxed the lowest again. DFT relaxed 4 of the proposed structures.", "reaction": "HCHO(g) → HCHO*", "its_energy_eV": {"covered": {"rev-vdW-DF2": -1.18, "r²SCAN+rVV10": -1.44, "optB88-vdW": -1.11, "RPBE": -0.05, "range": "1.39 eV, 147% of their mean size (0.33 eV without RPBE)", "signs": "agree"}, "clean": {"rev-vdW-DF2": -1.39, "r²SCAN+rVV10": -1.61, "optB88-vdW": -1.36, "RPBE": -0.59}}, "rise_from_the_clean_face_eV": {"rev-vdW-DF2": 0.21, "r²SCAN+rVV10": 0.17, "optB88-vdW": 0.25, "RPBE": 0.54, "range": "0.37 eV, 126% of their mean size (0.08 eV without RPBE)", "signs": "agree"}, "in_rev-vdW-DF2": {"bonded": "C to 3 Ru; O to 1 Ru", "bonded_on_the_clean_face": "C to 1 Ru; O to 2 Ru", "bonds_to_the_slab_Å": {"C1–Ru(s)": [2.25, 2.35, 2.36], "O4–Ru(s)": [2.07]}, "own_bonds_Å": {"C1–H2": 1.14, "C1–H3": 1.14, "C1–O4": 1.33}, "bader_charge_e": -0.65, "bader_charges_e": {"C1": 0.36, "H2": 0.0, "H3": 0.01, "O4": -1.02}, "work_function_eV": {"the_layer_alone": 2.63, "with_it": 2.65}, "wavenumbers_cm-1": "185 214 297 352 369 503 987 1117 1181 1286 2495 2542", "to_the_nearest_spectators_Å": ["H2–H(l) 2.09", "O4–C(l) 2.73", "O4–N(l) 2.85"], "structure_Å": "C1 0.00 0.00 1.64; H2 0.99 0.51 1.90; H3 -0.84 0.69 1.98; O4 -0.08 -1.27 2.03; Ru(s) -0.03 -1.52 -0.02; Ru(s) -1.35 0.87 -0.07; Ru(s) 1.38 0.85 -0.07; H(l) 1.71 2.41 2.38; C(l) 2.12 -2.74 2.72; N(l) -2.91 -1.68 2.05"}, "notes": ["Some of the clean face's values are from a cell of another width."], "run_times": ["a search for a fragment's layers with the learned potential PET-MAD (220 atoms): 5,787 s on 16 vCPUs (AMD EPYC).", "anneals by molecular dynamics, and relaxations with a learned potential, and not DFT (175 atoms): 136 s on one shared H100.", "relaxations with a learned potential, and not DFT, 2 runs (175 to 179 atoms): 2 to 3 s each on one shared H100.", "rev-vdW-DF2 relaxation of a slab in our DFT code, 8 runs (175 to 179 atoms): 212 to 824 s each on 16 vCPUs (AMD EPYC, Intel Xeon).", "rev-vdW-DF2 single point on a slab in our DFT code, with a search for lower electronic states, 4 runs (175 to 179 atoms): 58 to 1,985 s each on 16 vCPUs (AMD EPYC, Intel Xeon).", "a search for a fragment's poses with the learned potential PET-MAD (104 atoms): 192 s on 16 vCPUs (AMD EPYC).", "a search for a fragment's poses among spectators with the learned potential PET-MAD (179 atoms): 1,423 s on 16 vCPUs (Intel Xeon).", "r²SCAN+rVV10 single point on a slab in our DFT code, with a search for lower electronic states, 2 runs (175 to 179 atoms): 311 to 369 s each on 16 vCPUs (AMD EPYC).", "optB88-vdW single point on a slab in our DFT code, with a search for lower electronic states, 2 runs (175 to 179 atoms): 108 to 117 s each on 16 vCPUs (AMD EPYC).", "RPBE single point on a slab in our DFT code, with a search for lower electronic states, 2 runs (175 to 179 atoms): 86 to 195 s each on 16 vCPUs (AMD EPYC, Intel Xeon).", "rev-vdW-DF2 force constants of an adsorbate by finite differences in our DFT code (179 atoms): 1,089 s on 16 vCPUs (AMD EPYC)."]}